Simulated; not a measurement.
{"formula": "YMnAlS4", "space_group": "Imma", "property": "electric field gradients and quadrupole couplings", "method": {"name": "r²SCAN", "program": "dft", "known_error": "In our tests on 74 crystals, none a known magnet or with a U, 83 quadrupole couplings lay typically 10% from the measured ones, but small ones can be far off, and in four salts with nearly degenerate d orbitals Fe's Mössbauer splittings were mostly 1.6 to 3 times too large."}, "notes": ["The gradients are for atoms at rest. Vzz is the tensor's principal value of largest size. A coupling is the size of eQVzz/h, for the isotope's tabulated quadrupole moment Q (Stone, IAEA, INDC(NDS)-0833, 2021). A site's number counts its element's sites in the structure's order.", "The gradients are those of the magnetic state, whose order, uneven filling of the orbitals or slight distortion can give a site a gradient or an asymmetry that the structure's symmetry forbids. Where it makes a site's atoms differ, the largest is given. An NQR line leaves out the hyperfine field of that order, which would split it.", "The remaining notes are on the crystal's structure and ground state.", "r²SCAN can choose the wrong magnetic order, or give one to a crystal that really has none."], "caution": "The crystal's structure or ground state is in some doubt; see the notes after the results.", "structure": {"cell": {"a": 7.486, "b": 7.561, "c": 10.574}, "sites": [["Y", "4a", 0, 0, 0], ["Mn", "4c", 0.25, 0.25, 0.25], ["Al", "4e", 0, 0.25, 0.6299], ["S", "8h", 0, 0.0072, 0.256], ["S", "8i", 0.2425, 0.25, 0.4971]], "relaxed_in": "r²SCAN", "starting_structure": "a calculated one from the Alexandria database"}, "values": {"sites": {"Y": {"Vzz_1e21_V_per_m2": 3.28, "asymmetry": 0.1}, "Mn": {"Vzz_1e21_V_per_m2": 2.02, "asymmetry": 0.01, "isotope": "55Mn", "quadrupole_coupling_size_MHz": 16.1, "highest_NQR_line_MHz": 4.83}, "Al": {"Vzz_1e21_V_per_m2": -0.7, "asymmetry": 0.58, "Vzz_axis": "along b", "isotope": "27Al", "quadrupole_coupling_size_MHz": 2.49, "highest_NQR_line_MHz": 0.706}, "S1": {"Vzz_1e21_V_per_m2": 8.47, "asymmetry": 0.37, "isotope": "33S", "quadrupole_coupling_size_MHz": 14.2, "highest_NQR_line_MHz": 7.27}, "S2": {"Vzz_1e21_V_per_m2": 7.75, "asymmetry": 0.33, "isotope": "33S", "quadrupole_coupling_size_MHz": 13.0, "highest_NQR_line_MHz": 6.62}}}, "ground_state": {"method": "r²SCAN", "program": "dft", "energy_above_hull_meV_per_atom": 75, "magnetic_order": "antiferromagnetic"}, "notes_on_the_results": {"notes": ["By Löwdin's projections, Al's p orbital along the axis of Vzz holds 0.53 electrons, and the two across it 0.51 each on average. These counts move charge from anions to cations, so they compare only between sites with like neighbours, and to about 0.03 electron. In our tests an imbalance of under 0.2 electron followed the gradient poorly.", "The remaining notes are on the crystal's structure and ground state.", "Without a U, the gap in r²SCAN of a compound with moments on an open d shell can be several times too narrow."]}, "run_times": {"this_property": ["r²SCAN single point with electric field gradients (28 atoms, 64 k-points, spin-polarised): 34 s on 16 vCPUs (AMD EPYC).", "r²SCAN single point (28 atoms, 64 k-points, spin-polarised): 49 s on 16 vCPUs (AMD EPYC).", "Together these used 22 vCPU-minutes."]}}